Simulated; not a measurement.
{"formula": "AlSiS", "space_group": "R-3m", "property": "shifts of the vibrations at Γ with pressure", "method": {"name": "harmonic modes at Γ, from force constants by displacements in r²SCAN+rVV10, in cells with 2% less and more volume, with the shape and atoms relaxed", "program": "The DFT code, with our own scripts for the modes and their slopes", "known_error": "In our tests on 14 insulators without moments, half of 62 measured slopes, all under 10 cm⁻¹ per GPa, were met within 0.4, and nine in ten within 1.1."}, "notes": ["A Grüneisen parameter is −d ln ν/d ln V, and a slope is that times the frequency over the bulk modulus, both at zero pressure and 0 K.", "In our tests, two codes' Grüneisen parameters differed by up to 0.15 for lines above 170 cm⁻¹, and mostly by up to 0.4 for those from 90 to 150, and none under 90 was compared. For a line near 90 cm⁻¹ that pressure softens fast, they were −5.9 and −4.4.", "Polar modes are taken at their transverse frequencies."], "caution": "The crystal's structure or ground state is in some doubt; see the notes after the results.", "structure": {"cell": {"a": 3.698, "c": 32.563}, "sites": [["Al", "6c", 0, 0, 0.2544], ["Si", "6c", 0, 0, 0.1799], ["S", "6c", 0, 0, 0.3828]], "relaxed_in": "r²SCAN+rVV10", "starting_structure": "a calculated one from the Alexandria database"}, "values": {"highest_mode_slope_cm-1_per_GPa": 5.4, "highest_mode_gruneisen_parameter": 0.38, "least_gruneisen_parameter_of_modes_from_50_cm-1": -0.5, "modes": [{"frequency_cm-1": 78, "symmetry": "Eg", "allowed_in": "Raman", "gruneisen_parameter": 1.2, "slope_cm-1_per_GPa": 2.5, "kinetic_energy_and_motion": "S 55%, Al 45%"}, {"frequency_cm-1": 105, "symmetry": "Eu", "allowed_in": "infrared", "gruneisen_parameter": -0.5, "slope_cm-1_per_GPa": -1.3, "kinetic_energy_and_motion": "Si 68%, S 18%"}, {"frequency_cm-1": 158, "symmetry": "A1g", "allowed_in": "Raman", "gruneisen_parameter": 2.1, "slope_cm-1_per_GPa": 9.3, "kinetic_energy_and_motion": "S 69%, Al 28%"}, {"frequency_cm-1": 261, "symmetry": "A2u", "allowed_in": "infrared", "gruneisen_parameter": 0.35, "slope_cm-1_per_GPa": 2.5, "kinetic_energy_and_motion": "S 53%, Si 46%"}, {"frequency_cm-1": 356, "symmetry": "Eu", "allowed_in": "infrared", "gruneisen_parameter": 0.66, "slope_cm-1_per_GPa": 6.5, "kinetic_energy_and_motion": "Al 55%, S 45%; stretches Al–S"}, {"frequency_cm-1": 357, "symmetry": "Eg", "allowed_in": "Raman", "gruneisen_parameter": 0.7, "slope_cm-1_per_GPa": 6.8, "kinetic_energy_and_motion": "Al 55%, S 45%; stretches Al–S"}, {"frequency_cm-1": 390, "symmetry": "A1g", "allowed_in": "Raman", "gruneisen_parameter": 0.3, "slope_cm-1_per_GPa": 3.2, "kinetic_energy_and_motion": "Al 40%, Si 33%, S 27%"}, {"frequency_cm-1": 454, "symmetry": "A2u", "allowed_in": "infrared", "gruneisen_parameter": 0.3, "slope_cm-1_per_GPa": 3.8, "kinetic_energy_and_motion": "Al 68%, Si 22%"}, {"frequency_cm-1": 522, "symmetry": "A1g", "allowed_in": "Raman", "gruneisen_parameter": 0.42, "slope_cm-1_per_GPa": 6.0, "kinetic_energy_and_motion": "Si 64%, Al 32%"}, {"frequency_cm-1": 526, "symmetry": "Eg", "allowed_in": "Raman", "gruneisen_parameter": 0.38, "slope_cm-1_per_GPa": 5.4, "kinetic_energy_and_motion": "Si 100%; stretches Si–Si"}], "bulk_modulus_GPa": 37, "percent_change_of_axes_for_1_percent_of_volume": {"a": 0.15, "c": 0.7}}, "ground_state": {"method": "r²SCAN+rVV10", "program": "dft", "energy_above_hull_meV_per_atom": 24, "magnetic_order": "none"}, "notes_on_the_results": {"notes": ["A separate calculation of its harmonic spectrum, by frozen waves, found no imaginary mode at its own wavevectors.", "The remaining notes are on the crystal's structure and ground state.", "At its size, the gap in r²SCAN+rVV10 is typically 20 to 40% too narrow, by our tests, and can be under half the real one."]}, "run_times": {"this_property": ["r²SCAN+rVV10 relaxation in a fixed cell, 7 runs (6 atoms, 432 k-points): from 5 s (1 step) to 9 s (5 steps) on 16 vCPUs (AMD EPYC), summing to 50 s.", "r²SCAN+rVV10 finite-difference Γ-point phonons with their ground state, 3 runs (6 atoms, 128 k-points): 9 to 14 s each on 16 vCPUs, summing to 36 s.", "Together these used 23 vCPU-minutes."]}}